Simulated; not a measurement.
{"formula": "SrAg2SnSe4", "space_group": "I222", "property": "Bader charges", "method": {"name": "r²SCAN+rVV10, with Bader's analysis of the density", "program": "our DFT code", "known_error": "In our tests on over 100 crystals, our DFT code's and VASP's mean charges of an element differed by 0.01 e in the median, and by about 0.3 e at most, in perchlorates, where our DFT code's match a calculation with all the electrons."}, "notes": ["A Bader charge is not an oxidation state: in a salt it's usually smaller, and in an alloy it also counts how the atoms share the space.", "Our own script averages the atoms' charges, and gives any maximum of the density on a bond between two like atoms of a non-metal or metalloid to those atoms.", "The values leave out spin–orbit coupling.", "The remaining notes are on the crystal's structure and ground state.", "r²SCAN+rVV10 puts Cu's and Ag's filled d levels too high, so such a compound's gap is typically 0.6 to 1.1 eV too narrow, and can close."], "values": {"mean_charges_e": {"Ag": 0.29, "Sr": 1.57, "Sn": 1.27, "Se": -0.86}, "mean_basin_volumes_Å3": {"Ag": 22.0, "Sr": 20.6, "Sn": 19.3, "Se": 32.0}}, "structure": {"cell": {"a": 7.175, "b": 7.374, "c": 8.004}, "sites": [["Ag", "4i", 0, 0, 0.316], ["Sr", "2b", 0.5, 0, 0], ["Sn", "2d", 0, 0.5, 0], ["Se", "8k", 0.2046, 0.2999, 0.1806]], "relaxed_in": "r²SCAN+rVV10", "starting_structure": "a calculated one, made by putting other elements into a structure from the Materials Project or the Crystallography Open Database and relaxing it with the learned potential PET-OMat"}, "ground_state": {"method": "r²SCAN+rVV10", "program": "our DFT code", "energy_above_hull_meV_per_atom": 10, "magnetic_order": "none"}, "run_times": {"this_property": ["Our DFT code, r²SCAN+rVV10 single point with Bader charges (8 atoms, 192 k-points): 27 s on 4 vCPUs (AMD EPYC)."]}}